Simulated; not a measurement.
{"formula": "ZnNiPdO4", "space_group": "Imma", "property": "refractive index and optical absorption", "method": {"name": "r²SCAN+U by independent particles, moved to HSE06's gap, without excitons, local fields, phonons or spin–orbit coupling", "program": "dft", "known_error": "We have no test on magnets, and in our tests on 54 other crystals with direct gaps over 1.2 eV, it missed the refractive index measured below the gap by 3% on average."}, "notes": ["HSE06 can hold up moments and open a false gap in a compound that is really a metal, as many with one d electron or a mixed valence are.", "The onsets share the error of HSE06's gap. In our tests on 44 magnetic insulators of 3d metals, HSE06 missed the measured gap, mostly an edge of absorption, by 0.7 eV on average, and was usually too wide.", "The remaining notes are on the crystal's structure and ground state.", "In our tests on oxides of divalent Mn or Ni, the gap in r²SCAN with a U was mostly too narrow, by up to 1.8 eV.", "r²SCAN+U can choose the wrong magnetic order, or give one to a crystal that really has none."], "caution": "Some of these results are doubtful; see the notes after them.", "structure": {"cell": {"a": 5.866, "b": 6.037, "c": 8.52}, "sites": [["Zn", "4e", 0, 0.25, 0.6442], ["Ni", "4c", 0.25, 0.25, 0.25], ["Pd", "4a", 0, 0, 0], ["O", "8h", 0, 0.0194, 0.2348], ["O", "8i", 0.2287, 0.25, 0.0036]], "relaxed_in": "r²SCAN+U (U = 2.4 eV on Ni)", "starting_structure": "a calculated one from the Alexandria database"}, "values": {"refractive_index_at_long_wavelengths": 2.51, "electronic_permittivity": 6.31, "refractive_index_at_589_nm": 2.87, "refractive_index_at_589_nm_by_polarisation": {"along a": 2.74, "along b": 2.94, "along c": 2.92}, "birefringence_at_long_wavelengths": 0.144, "birefringence_at_589_nm": 0.195, "abbe_number": null, "onset_of_direct_absorption_at_1_per_μm_eV": 2.03, "onset_above_band_gap_eV": 0.78, "onset_of_direct_absorption_at_10_per_μm_eV": 2.9, "direct_absorption_at_589_nm_per_μm": 2.5, "efficiency_of_an_ideal_solar_cell_0.5_μm_thick_by_direct_absorption_percent": 12.8}, "ground_state": {"method": "r²SCAN+U", "program": "dft", "energy_above_hull_meV_per_atom": 0, "magnetic_order": "antiferromagnetic"}, "notes_on_the_results": {"notes": ["Every transition is moved up by 1.07 eV, which makes the least direct gap 1.25 eV, as in HSE06. That is also its band gap.", "The transition across r²SCAN+U's least direct gap is forbidden or nearly so: its Kane energy 2|p|²/m is under 0.01 eV. No transition at that point up to 3.0 eV higher has a mean Kane energy of 1 eV.", "Direct absorption that is under 1 per μm, but can still matter in a thick piece, begins at the least direct gap of 1.25 eV.", "Some polarisation reaches 1 per μm at 2.01 eV, and at 2.10 eV all of them do, a spread of 0.09 eV. By axis, it is first reached at 2.01 eV along a, 2.10 eV along b and 2.07 eV along c.", "Up to 8 eV, the mean ε₂, smoothed by 0.1 eV, has peaks of 6.8 at 4.2 eV and 7.8 at 5.9 eV.", "Light of 589 nm lies above the direct gap, so the index there is the real part of a complex one, which we haven't tested and which can change fast with the wavelength. The mean index rises by 0.1585 from 656 to 486 nm, for an Abbe number of 11.8, which doesn't count, since the crystal absorbs at or near those wavelengths.", "Sunlight (AM1.5G) offers 37.5 mA/cm² above the band gap of 1.25 eV, of which a film 500 nm thick on a mirror, with no reflection at its front, absorbs 14.9. With only the radiative loss of a perfect absorber with that gap, a film's efficiency would be 12.8%. That is as uncertain as the absorption near the edge.", "The shift exceeds the gap that it corrects, so the strength of the absorption near the edge is uncertain. Where that absorption is strong, the index is uncertain too, even at long wavelengths. In a magnet one shift for all transitions is crude, and those within an ion's own shell, which colour many such crystals, are missing."]}, "run_times": {"this_property": ["HSE06 single point with band energies (28 atoms, 24 k-points, bands at 5 k-points, spin-polarised): 70 s on 16 vCPUs (AMD EPYC).", "r²SCAN+U single point with independent-particle optics (28 atoms, 288 k-points, 144-point k-mesh for the optics, 256 bands, k·p interpolation between the k-points, spin-polarised): 2.8 min on 16 vCPUs (AMD EPYC).", "r²SCAN+U single point with independent-particle optics (28 atoms, 288 k-points, 1 k-point for the optics, 72 empty bands, spin-polarised): 2.3 min on 16 vCPUs (AMD EPYC).", "Together these used 1.7 vCPU-hours."]}}